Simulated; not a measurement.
{"formula": "Cu2Au5Zn2", "space_group": "C2/m", "property": "electric field gradients and quadrupole couplings", "method": {"name": "r²SCAN", "program": "dft", "known_error": "These runs use's own PAW data, which differ from the ground state's."}, "notes": ["The gradients are for atoms at rest. Vzz is the tensor's principal value of largest size. A coupling is the size of eQVzz/h, for the isotope's tabulated quadrupole moment Q (Stone, IAEA, INDC(NDS)-0833, 2021). A site's number counts its element's sites in the structure's order.", "Spin–orbit coupling is left out, which can move the gradients at and beside Au. In our tests it moved some heavy elements' by next to nothing, and Bi's in Bi₂Se₃ by over half."], "caution": "Some of these results are doubtful; see the notes after them.", "structure": {"cell": {"a": 12.879, "b": 4.374, "c": 5.318, "beta": 107.3}, "sites": [["Cu", "4i", 0.2066, 0, 0.2615], ["Au", "2a", 0, 0, 0], ["Au", "4i", 0.1736, 0, 0.7298], ["Au", "4i", 0.4071, 0, 0.615], ["Zn", "4i", 0.3829, 0, 0.0807]], "relaxed_in": "r²SCAN", "starting_structure": "a calculated one from the Alexandria database"}, "values": {"sites": {"Cu": {"Vzz_1e21_V_per_m2": -1.51, "asymmetry": 0.09, "isotope": "63Cu", "quadrupole_coupling_size_MHz": 8.03, "highest_NQR_line_MHz": 4.02}, "Au1": {"Vzz_1e21_V_per_m2": -13.2, "asymmetry": 0.62, "Vzz_axis": "towards a neighbouring Cu", "isotope": "197Au", "quadrupole_coupling_size_MHz": 174, "highest_NQR_line_MHz": 92.6}, "Au2": {"Vzz_1e21_V_per_m2": 13.5, "asymmetry": 0.35, "Vzz_axis": "towards a neighbouring Zn", "isotope": "197Au", "quadrupole_coupling_size_MHz": 179, "highest_NQR_line_MHz": 91.2}, "Au3": {"Vzz_1e21_V_per_m2": 7.7, "asymmetry": 0.51, "Vzz_axis": "at 52° to its shortest bond (to Zn)", "isotope": "197Au", "quadrupole_coupling_size_MHz": 102, "highest_NQR_line_MHz": 53.1}, "Zn": {"Vzz_1e21_V_per_m2": 2.84, "asymmetry": 0.14, "isotope": "67Zn", "quadrupole_coupling_size_MHz": 8.39, "highest_NQR_line_MHz": 2.51}}}, "ground_state": {"method": "r²SCAN", "program": "dft", "energy_above_hull_meV_per_atom": 25, "magnetic_order": "none"}, "notes_on_the_results": {"notes": ["At Au3, a coarser mesh of k-points changes the gradient by 6%.", "By Löwdin's projections in the DFT code, Au1's d orbitals hold 9.78 electrons, and dxy + dx²−y² − (dxz + dyz)/2 − dz² is +0.02, with z along the axis of Vzz; Au2's d orbitals hold 9.78 electrons, and dxy + dx²−y² − (dxz + dyz)/2 − dz² is −0.04, with z along the axis of Vzz; Au3's d orbitals hold 9.78 electrons, and dxy + dx²−y² − (dxz + dyz)/2 − dz² is −0.01, with z along the axis of Vzz. These counts move charge from anions to cations, so they compare only between sites with like neighbours, and to about 0.03 electron. A positive imbalance makes Vzz more positive, but uneven p orbitals, which aren't counted, often outweigh it.", "The gradient at Au1, Au2 and Au3 is less sure than the known error says. Those of linear gold(I) were 11 to 38% too small, and those of square-planar gold(III) up to 1.9 mm/s off, most of all where the measured one is near zero.", "At Cu and Zn, a coarser mesh of k-points may change the gradient by up to a quarter, or by 0.04 × 10²¹ V/m² where it is small."]}, "run_times": {"this_property": ["r²SCAN single point with electric field gradients (9 atoms, 3,087 k-points): 76 s on 16 vCPUs (Intel Xeon).", "r²SCAN single point with electric field gradients on a coarser k-mesh as a check (9 atoms, 1,500 k-points): 53 s on 16 vCPUs (Intel Xeon).", "r²SCAN single point (9 atoms, 588 k-points): 19 s on 16 vCPUs (AMD EPYC).", "Together these used 39 vCPU-minutes."]}}